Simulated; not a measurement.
{"series": "The hops that limit the travel of guests between the sites in cuprite Cu2O, at the charge 0", "what_changes": "the guest", "about": "These values are gathered from the members' own records, and the series may have further members that aren't given here. A pair of members is compared in the methods that have both. The methods disagree on it if two put it in opposite orders, each by more than any stated margin, and it's otherwise too close to tell if one is within that margin. Signs are counted likewise. A percentage is null where the mean size is within the margin. Agreement between methods doesn't show that they're right.", "quantities": [{"quantity": "the migration volume, in Å³", "methods_and_checks": ["Plane-wave PAW DFT, from supercells' stresses, with each method on its own lattice. This kind missed its check against measurements. The main methods missed five measured migration volumes, all small, by 93% of their mean size on average. Only one was in a host with a gap, germanium, where r²SCAN has the right sign but over twice the size. No saddle's anisotropy was checked. A migration volume can depend on the supercell's size, mostly in oxides and Ge. In r²SCAN a larger supercell changed 13 of 77 migration volumes by over 10% and 0.5 Å³, with a median of 19% among those. Ten of them were among the 32 in oxides, and two among the five in Ge."], "members": [{"member": "an interstitial Ar", "note": "In PBEsol the saddle's structure lies level with the lowest form or below it, so there the hop's values are only differences between these two structures. This volume probably depends on the supercell."}, {"member": "an interstitial Ni", "note": "In its lowest form the added Ni has taken a site of Cu, and the atom between the sites is the Cu that it ousted.", "PBEsol": 0.0}, {"member": "an interstitial Pd", "note": "The atom that moves most is Cu. In its lowest form the added Pd has taken a site of Cu, and the atom between the sites is the Cu that it ousted."}, {"member": "an interstitial S", "note": "In its lowest form the added S has taken a site of O, and the atom between the sites is the O that it ousted. This volume probably depends on the supercell."}, {"member": "an interstitial Zn"}]}]}